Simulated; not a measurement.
{"formula": "ZnFe2O4", "space_group": "Fd-3m", "property": "vacancy", "of": {"defect": "Fe vacancy", "charge": 0}, "method": {"name": "r²SCAN+U (U = 2.5 eV on Fe) supercell, relaxed in a fixed cell", "program": "dft", "known_error": ""}, "notes": ["It is in an antiferromagnetic supercell of 112 atoms that repeats every 11.9 Å.", "With a U, the energy of elemental Fe has a shift that is fitted to measured formation enthalpies.", "In the compound the chemical potential of Fe is at most its element's, and wherever it is lower, the vacancy costs less by as much.", "Only the neutral defect was calculated, though in a crystal with a gap a charged one may cost less.", "The remaining notes are on the crystal's structure and ground state.", "In our tests on oxides, the gap in r²SCAN with a U missed measured ones by 0.5 eV on average, and was about as often too wide as too narrow.", "r²SCAN+U can choose the wrong magnetic order, or give one to a crystal that really has none."], "values": {"formation_energy_with_its_atom_put_in_its_element_eV": 6.71, "element_as": "Fe's fitted energy", "change_of_net_moment_muB": 4.0}, "structure": {"origin_choice": 2, "cell": {"a": 8.449}, "sites": [["Zn", "8a", 0.125, 0.125, 0.125], ["Fe", "16d", 0.5, 0.5, 0.5], ["O", "32e", 0.26, 0.26, 0.26]], "relaxed_in": "r²SCAN+U (U = 2.5 eV on Fe)", "starting_structure": "a measured one from the Crystallography Open Database"}, "ground_state": {"method": "r²SCAN+U", "program": "dft", "energy_above_hull_meV_per_atom": 0, "magnetic_order": "antiferromagnetic"}, "notes_on_the_results": {"notes": ["Relaxing moves the nearest atoms: 6 O by 0.19 Å outwards.", "The crystal's gap in r²SCAN+U is 1.89 eV, and the vacancy leaves 3.0 empty states in it, about 0.5 eV above the valence band.", "If Fe's charge in the crystal is +3, as was assumed, its vacancy leaves three holes. A U can hold them on single atoms, so relaxations were started with them on chosen atoms, and with none chosen. In the lowest, no single atom with a U takes up much of them. Of the three starts, two ended in that state. The start on 2 Fe at 3.0 Å and 1 Fe at 5.2 Å ended with them on no single atom with a U, 0.02 eV higher, and with a net moment of 5.0 μB in the cell against the lowest's 4.0. No start put a lone hole on a single anion. Other placements may be lower.", "A learned potential (PET-OMat) gave DFT its first guess, and found no other low minimum by pushing the atoms around this vacancy. Four further starting structures for DFT had a new bond between two of the vacancy's anions, or one anion moved into the empty site. Those gave no clearly lower form. Also relaxed: the same site from a starting structure with an anion in the empty site, 1.28 eV higher (its largest move is O's 0.89 Å and its shortest new contact is O–O at 1.33 Å); the same site from a starting structure with bonded anions, 1.80 eV higher (its largest move is O's 0.77 Å and its shortest new contact is O–O at 1.38 Å)."]}, "run_times": {"this_property": ["The learned potential PET-OMat, relaxations of a supercell with a vacancy (111 atoms, 1 defect position): 66 s on 16 vCPUs (AMD EPYC).", "r²SCAN+U relaxation in a fixed cell, 17 runs (2×2×2 k-mesh, spin-polarised): from 91 s (112 atoms, 5 steps) to 12 min (111 atoms, 26 steps) on 16 vCPUs (AMD EPYC), summing to 1.8 h.", "r²SCAN+U single point, 2 runs (28 atoms, spin-polarised): 15 s (32 k-points) and 22 s (64 k-points) on 4 vCPUs (AMD EPYC).", "r²SCAN+U single point (111 atoms, 16 k-points, spin-polarised): 1.8 min on 16 vCPUs (AMD EPYC).", "Together these used 30 vCPU-hours.", "Its runs, timed or not, include those on the perfect crystal, but not any shared ones behind its element's energy."]}}